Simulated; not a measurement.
{"fragment": "AlF3", "formula": "AlF3", "face": "Ni₂Al₃(10-11)", "about": "Part of a network of reactions for the thermal atomic layer deposition of Ni2Al3 on itself. The slab was cut from the crystal at rev-vdW-DF2's lattice (a = 4.023, c = 4.895 Å), and is 8.5 Å thick, with its lowest 56% of atoms held and Al outermost. In rev-vdW-DF2 it had the lowest surface energy of 27 endings of 9 low-index faces that aren't polar, each in its smallest cell, at chemical potentials midway between those of the film's equilibria with its two neighbouring solids. In rev-vdW-DF2's tests of this slab with Cl, CO and an adatom, a finer k-mesh than the energies' moved an energy of adsorption by up to 0.01 eV (0.9%), a wider cell (where the site was the same) by 0.01 eV (0.9%), and more held layers by 0.04 eV (2.9%), where the percentages are of those energies' mean size.", "method": "Plane-wave PAW DFT. rev-vdW-DF2 made the structures and vibrations, from starts that learned potentials proposed, and r²SCAN+rVV10, optB88-vdW and RPBE are single points on those structures. optB88-vdW is close kin to rev-vdW-DF2, so their agreement shows little, and RPBE has no dispersion, so it binds large fragments too weakly. A star marks what is adsorbed. Each fragment is alone in its cell on a clean face, where a film that grows is crowded and rough. Energies are electronic, with no zero-point energy unless they say so. The slab is Al60Ni30, with its lowest 50 atoms held, in a cell of 1.21 nm² by 25 Å, with a dipole correction. Its k-mesh is 2×2 shifted for structures and 3×3 for energies, which are extrapolated from a Gaussian smearing of 0.2 eV. Each energy had a search for lower electronic states. rev-vdW-DF2's also tested for a magnet, and the other methods have spin only where it found one. Free molecules and solids were relaxed in rev-vdW-DF2 too, in cells and meshes of their own, and each method has one cutoff for them and the slab. Atoms count as bonded within 1.22 times the sum of their covalent radii plus 0.1 Å, and hollows of different stacking aren't told apart. Wavenumbers are with the slab held still, so by the reduced mass the stretch of a bond to one of its atoms is too low, by up to about half where that atom is much the lighter.", "search": "The learned potential PET-MAD relaxed 112 starts, which were made by docking it at random sites. It then tried 64 changes to the lowest. Another learned potential relaxed 144 more starts. DFT relaxed 5 of the proposed structures.", "known_errors": ["Against 9 binding energies of H, O and small molecules on Ru, Rh and Ir, derived from measurements, the mean absolute error was 0.33 eV (29% of the mean size) in rev-vdW-DF2, 0.49 (43%) in r²SCAN+rVV10, 0.33 (29%) in optB88-vdW and 0.29 (25%) in RPBE. In rev-vdW-DF2, all of them were too strong. RPBE's error is mostly that of NH₃ and two alkanes, which it binds too weakly or not at all. In rev-vdW-DF2, 7 differences between them of over 0.2 eV (0.61 on average) were 25% off, and 100% had the right sign. So rev-vdW-DF2 missed our pass mark (0.2 eV and 25%, with differences under 50% off and 85% right in sign). Trends between faces are barely tested. No measured case had a halogen, a precursor or a large ligand, or was on Mo or a compound.", "In all 26 whole reactions that were checked against tabulated enthalpies (of metal halides, carbonyls and RuO₄), all four methods put the way from the gaseous precursor to the film too far uphill, by a mean 1.6 to 1.9 eV a molecule (47% to 57% of the mean size). Their spread doesn't show this error, and how it's shared among the steps is unknown.", "A random 75 early fragments were searched again, about three times as hard and from another seed. In rev-vdW-DF2 that found a state over 0.1 eV lower (3% of a mean formation energy) in 6 of them, by at most 0.8 eV. The larger ones among them had had about 50 to 65 starts on PET-MAD, where later ones have 112."], "first_starts_that_became_something_else_on_PET-MAD": {"AlF2* + F*": 4}, "adsorption_energy_eV": {"reaction": "AlF3(g) → AlF3*", "rev-vdW-DF2": -2.58, "r²SCAN+rVV10": -2.83, "optB88-vdW": -2.69, "RPBE": -2.05, "range": "0.78 eV, 31% of their mean size (0.25 eV without RPBE)", "signs": "agree"}, "formation_energy_eV": {"reaction": "Al(solid) + 3 HF(g) → AlF3* + 1.5 H2(g)", "rev-vdW-DF2": -6.3, "r²SCAN+rVV10": -6.62, "optB88-vdW": -6.75, "RPBE": -5.57, "range": "1.18 eV, 19% of their mean size (0.45 eV without RPBE)", "signs": "agree"}, "desorption": {"about": "Whole, by detailed balance with an ideal gas, assuming that every collision sticks with no barrier, on 15 sites a nm². It may react sooner. The adsorbate's atoms vibrate harmonically on a rigid slab, with imaginary modes and those under 50 cm⁻¹ raised to that, which understates the entropy of what is loosely bound.", "°C": [200, 300, 400], "rev-vdW-DF2_zero_point_change_on_adsorbing_eV": 0.01, "free_energy_of_adsorption_at_10_Pa_eV": {"rev-vdW-DF2": [-1.32, -1.06, -0.81], "r²SCAN+rVV10": [-1.57, -1.31, -1.06], "optB88-vdW": [-1.42, -1.17, -0.92], "RPBE": [-0.79, -0.53, -0.28]}, "log10_rate_constant_per_s": {"rev-vdW-DF2": [-10.1, -5.5, -2.2], "r²SCAN+rVV10": [-12.8, -7.7, -4.1], "optB88-vdW": [-11.2, -6.4, -3.0], "RPBE": [-4.4, -0.8, 1.7], "range": [8.4, 6.9, 5.8], "range_without_RPBE": [2.7, 2.2, 1.9]}}, "in_rev-vdW-DF2": {"bonded": "Al to 3 Al; F to 1 Al (×2)", "bonds_to_the_slab_Å": {"Al1–Al(s)": [2.52, 3.15, 3.15], "F2–Al(s)": [1.88], "F4–Al(s)": [1.88]}, "own_bonds_Å": {"Al1–F2": 1.86, "Al1–F3": 1.66, "Al1–F4": 1.86}, "bader_charge_e": -1.42, "bader_charges_e": {"Al1": 1.38, "F2": -0.96, "F3": -0.87, "F4": -0.96}, "work_function_eV": {"clean": 3.87, "with_it": 4.66}, "largest_move_of_a_slab_atom_Å": 0.3, "wavenumbers_cm-1": "84 92 128 134 182 183 239 345 382 408 446 810", "poses_and_their_eV_above_it_on_the_structures_mesh": [["Al to 3 Al; F to 1 Al (×2)", 0.0], ["Al to 2 Al; F to 1 Al (×2)", 0.13], ["Al to 4 Al and 1 Ni; F to 1 Al (×2)", 0.48], ["Al to 4 Al and 1 Ni; F to 1 Al (×3)", 0.53]], "structure_Å": "Al1 0.00 0.00 2.32; F2 0.74 -1.67 1.99; F3 0.11 0.19 3.97; F4 -1.82 -0.14 1.99; Al(s) 1.02 -2.06 0.17; Al(s) -2.30 -0.08 0.17; Al(s) 0.59 0.99 0.08"}, "run_times": ["a search for a fragment's poses with the learned potential PET-MAD (94 atoms): 774 s on 16 vCPUs (Intel Xeon).", "relaxations with a learned potential, and not DFT (94 atoms): 22 s on one shared H100.", "rev-vdW-DF2 relaxation of a slab, 6 runs (90 to 94 atoms): 31 to 194 s each on 16 vCPUs (AMD EPYC, Intel Xeon).", "rev-vdW-DF2 single point on a slab, with a search for lower electronic states, 3 runs (90 to 94 atoms): 43 to 650 s each on 16 vCPUs (AMD EPYC, Intel Xeon).", "r²SCAN+rVV10 single point on a slab, with a search for lower electronic states, 2 runs (90 to 94 atoms): 135 to 136 s each on 16 vCPUs (AMD EPYC).", "optB88-vdW single point on a slab, with a search for lower electronic states, 2 runs (90 to 94 atoms): 32 to 81 s each on 16 vCPUs (AMD EPYC, Intel Xeon).", "RPBE single point on a slab, with a search for lower electronic states, 2 runs (90 to 94 atoms): 42 s each on 16 vCPUs (AMD EPYC, Intel Xeon).", "rev-vdW-DF2 force constants of an adsorbate by finite differences in the DFT code (94 atoms): 283 s on 16 vCPUs (AMD EPYC)."]}